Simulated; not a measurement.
{"formula": "C7H5F2NO2", "space_group": "P2_12_12_1", "property": "spin–orbit splittings at the band edges", "method": {"name": "r²SCAN with spin–orbit coupling", "program": "dft", "known_error": "In our tests on 11 semiconductors with no atom heavier than tellurium, r²SCAN's split-off energies were typically 5% under the measured ones (in Carrier and Wei, arXiv:cond-mat/0403409), while its gaps are usually too narrow, and its spin splittings have had only one test against measurement (Sakano et al., arXiv:1205.3005)."}, "notes": ["The bands, and so the gap, were made self-consistent with spin–orbit coupling, with no atom moved.", "Coordinates of k are in the reciprocal axes of the conventional cell.", "The remaining notes are on the crystal's structure and ground state.", "In a crystal of molecules, the gap in r²SCAN+rVV10 was typically 35 to 45% narrower than by G₀W₀ in our tests."], "caution": "The crystal's structure or ground state is in some doubt; see the notes after the results.", "structure": {"cell": {"a": 5.053, "b": 5.439, "c": 23.953}, "sites": [["C", "4a", 0.0328, 0.1201, 0.1493], ["C", "4a", -0.0244, 0.4509, 0.3936], ["C", "4a", 0.1388, 0.7319, 0.8499], ["C", "4a", 0.1512, 0.6136, 0.3079], ["C", "4a", 0.1523, 0.5627, 0.8068], ["C", "4a", 0.1759, 0.2739, 0.3931], ["C", "4a", 0.2083, 0.1019, 0.4406], ["H", "4a", -0.044, 0.7401, 0.5148], ["H", "4a", -0.0164, 0.8689, 0.8505], ["H", "4a", 0.0124, 0.5641, 0.7725], ["H", "4a", 0.1674, 0.9659, 0.0728], ["H", "4a", 0.2001, 0.5738, 0.0473], ["O", "4a", 0.0683, 0.9617, 0.9574], ["O", "4a", 0.0017, 0.9183, 0.5166], ["N", "4a", -0.0141, 0.0199, 0.4641], ["F", "4a", 0.1338, 0.7812, 0.267], ["F", "4a", 0.2188, 0.2963, 0.15]], "relaxed_in": "r²SCAN+rVV10", "starting_structure": "a measured one from the Crystallography Open Database"}, "values": {"r²SCAN_gap_without_the_coupling_eV": 3.93, "r²SCAN_gap_with_the_coupling_eV": 3.93, "valence_top_at": "near k = (0, 0.33, 0)", "conduction_bottom_at": "zone-boundary point k = (0.5, 0.5, 0.5)", "valence_spin_splitting_meV": 0, "conduction_spin_splitting_meV": 0}, "ground_state": {"method": "r²SCAN+rVV10", "program": "dft", "energy_above_hull_meV_per_atom": 380, "magnetic_order": "none"}, "notes_on_the_results": {"notes": ["Without the coupling, neither edge is a threefold level that lies clear of the other bands, so no split-off energy is given.", "Spins at the valence edge: the band's two branches lie within 1 meV of each other. The edge lies 0.193 Å⁻¹ from the zone-boundary point k = (0, 0.5, 0), where time reversal makes them meet, and 10 meV higher than the band there. That is more than the splitting, so the edge has been moved by something else, and no linear coefficient describes it.", "Spins at the conduction edge: the band's two branches lie within 1 meV of each other. At the zone-boundary point k = (0.5, 0.5, 0.5) the level is fourfold, or nearly, so no one linear coefficient describes it.", "The remaining notes are on the crystal's structure and ground state.", "The crystal's relaxation moved far from the starting structure.", "Its volume ends 10% smaller and its cell's c ends 9% shorter than in the measured structure from which it began. The calculation leaves out thermal and zero-point expansion."]}, "run_times": {"this_property": ["r²SCAN single point, 2 runs (68 atoms): 10 s (18 k-points) and 17 s (60 k-points) on 16 vCPUs (AMD EPYC).", "r²SCAN single point with band energies, 5 runs (68 atoms, 18 k-points): from 12 s (bands at 9 k-points) to 48 s (bands at 32 k-points) on 16 vCPUs, summing to 2.7 min.", "r²SCAN+SOC single point with band energies (68 atoms, 18 k-points, with a search for the band edges over many further k-points): 3.3 min on 16 vCPUs (AMD EPYC).", "Together these used 1.7 vCPU-hours."]}}